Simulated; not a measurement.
{"formula": "Ca3Zn4Si4", "space_group": "Immm", "property": "plasma frequency and Fermi velocity", "method": {"name": "r²SCAN", "program": "The DFT code and BoltzTraP2 26.3.1", "known_error": "In our tests on 28 metals, its plasma frequencies missed the measured ones by 13% in the median and were mostly too high, most of all in the magnets Fe and FeSn, at 1.7 and 2.6 times the measured."}, "notes": ["BoltzTraP2 interpolated the bands from 1149 irreducible k-points. The sums over the Fermi surface are at 300 K, without spin–orbit coupling. The plasma frequency is Drude's, unscreened. All electrons are taken to have one mean free path λ, which isn't calculated. Correlations that make electrons heavier are left out."], "values": {"plasma_frequency_eV": 3.47, "rms_fermi_velocity_1e5_m_per_s": 6.13, "resistivity_times_mean_free_path_1e-16_ohm_m2": 26.4, "lowest_plasma_frequency_eV": 1.52, "highest_plasma_frequency_eV": 4.18, "resistivity_times_mean_free_path_along_best_axis_1e-16_ohm_m2": 18.7, "resistivity_times_mean_free_path_along_worst_axis_1e-16_ohm_m2": 129}, "structure": {"cell": {"a": 4.149, "b": 4.206, "c": 24.574}, "sites": [["Ca", "2a", 0, 0, 0], ["Ca", "4j", 0.5, 0, 0.1468], ["Zn", "4i", 0, 0, 0.2504], ["Zn", "4j", 0.5, 0, 0.4055], ["Si", "4i", 0, 0, 0.4523], ["Si", "4j", 0.5, 0, 0.3084]], "relaxed_in": "r²SCAN", "starting_structure": "a calculated one from the Open Quantum Materials Database"}, "ground_state": {"method": "r²SCAN", "program": "dft", "energy_above_hull_meV_per_atom": 3, "magnetic_order": "none"}, "notes_on_the_results": {"notes": ["The plasma frequency is 4.18 eV along a, 4.06 along b and 1.52 along c, with a root mean square of 3.47. On their own k-mesh, these sums have 0.24 states per eV and atom at the Fermi level.", "The resistivity times λ is 18.7 × 10⁻¹⁶ Ω m² along a, 19.1 along b and 129 along c, with a harmonic mean of 26.4."]}, "run_times": {"this_property": ["r²SCAN single point with band energies, 7 runs (11 atoms, 200 k-points): from 8 s (bands at 174 k-points) to 28 s (bands at 1,149 k-points) on 16 vCPUs (AMD EPYC), summing to 2.0 min.", "BoltzTraP2, band interpolation and Boltzmann transport, 4 runs (11 atoms, 5 bands): from 5 s (82 irreducible k-points) to 8 s (1,149 irreducible k-points) on 4 vCPUs (Intel Xeon), summing to 23 s.", "Together these used 34 vCPU-minutes."]}}